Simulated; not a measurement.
{"film": "amorphous In–Ga–Zn oxide (In:Ga:Zn = 1:1:2)", "defect": "one added H", "method": "Plane-wave PAW DFT in VASP 6.6.1, with the potentials In_d, Ga_d_GW, Zn, O and H, at 450 eV, in a periodic amorphous cell of about 72 metal atoms, made self-consistent at the one k-point (¼, ¼, ¼). Each run begins with a rough one in PBEsol, which in a charged cell gives a BRMIX warning, as it starts from neutral atoms. Every run is a single point at a structure that r²SCAN relaxed in our DFT code, in a cell that a learned potential had quenched. A defect's structure is a minimum from a search about one site. It needn't be the lowest there, nor its charge the stable one. The cell has one defect for about 100 O, and a uniform background cancels any charge. Its O are matched to the perfect film's by the least movement, which also names any vacant site, and a distance from the defect is from the nearest of that site and its H. r²SCAN and LAK are meta-GGAs, and HSE06 is a screened hybrid. A hyperfine coupling, as ESR or ENDOR sees it, is between the cell's one unpaired electron and a nucleus, with the atoms at rest, scalar relativity and no spin–orbit coupling. It has an isotropic (Fermi contact) part and a dipolar one, and its principal values include both. The core's polarisation is included for O, and left out for the metals. The nuclear g-factors are 5.586 for ¹H, −0.758 for ¹⁷O, 1.231 for ¹¹⁵In, 1.344 for ⁶⁹Ga and 0.350 for ⁶⁷Zn, from PySCF's table. An atom's spin is that within its own sphere, so the atoms' spins add up to less than one, and H's small sphere holds only about 37% of a neutral H atom's. The spread is the share of the atoms over which the spin lies, by the participation ratio of their spins' sizes. The pattern's standard deviation is that in field of all the ESR lines together, resolved splittings included, from the couplings of all the cell's In, Ga and H, taken as those isotopes, over all directions, at a g of 2 and in a much greater field. It isn't one line's width, and where one nucleus gives most of it, ESR may see separate lines. In, Ga and Zn count as bonded to O within 2.65, 2.35 and 2.5 Å, and to H within 2.45, 2.2 and 2.25, and H to O within 1.3.", "film's_making": "The film is modelled by 8 cubic, periodic and stoichiometric cells of 162 atoms, with no surface and no hydrogen of their own. A learned potential cooled each from a melt, at 30 K/ps from 1,900 to 700 K, at no pressure. Most compositions were cooled more slowly, but those like this one then tend to crystallise. r²SCAN relaxed the cells to zero pressure, though a cube keeps a shear stress of about 1 GPa, and aged them: it put a vacancy (neutral, and +2) or a proton at each O, or a hydride beside each metal atom, relaxed, undid that and relaxed again, and kept any form that was over 0.04 eV lower with no O–O or metal–metal bond. A wider search can still find lower ones. A sputtered or ALD film isn't made so, and its structure may differ.", "known_errors": "Such a form is almost never the stable one, and many sites have none. Of about 2,100, 99% lay over the mean of the two neighbouring charges in HSE06, and a neutral H atom by 1.7 to 3.2 eV. In eight small radicals in r²SCAN, each element's largest principal values were on average within 3% of those of PySCF with all electrons. In another, whose spin lies in a p orbital of O, r²SCAN's isotropic part there was 50% too large, and HSE06's 4%. At a Zn with spin in its d shell, the core's term that is left out can exceed the isotropic coupling. In six defects' cells in r²SCAN, four k-points moved the largest isotropic coupling by at most 3%, though in three the gap closed, so a larger cell, which wasn't tried, might not hold the electron so. LAK's and HSE06's values are at r²SCAN's structure, and would differ at their own. No second code has repeated a film.", "lab_check": "Against the largest principal values at ten nuclei, of interstitial Zn in ZnSe, H in CaF₂, muonium in MgO and the radicals ZnH, GaO and InO, HSE06's median miss was 5%, with eight within 30%, which passes our bars of 15% and three quarters. r²SCAN's was 5%, and LAK's 6%. But the only Ga and In among them, in GaO and InO, were 46 and 68% too small in HSE06, 30 and 44% in r²SCAN, and 10 and 12% in LAK. We found no measured coupling of a vacancy, or in a film.", "series": "Hyperfine couplings: added H atoms in amorphous In–Ga–Zn oxide (In:Ga:Zn = 1:1:2)", "cell": {"name": "cell 8, site 121", "atoms_with_no_defect": "In18 Ga18 Zn36 O90", "side_Å": 12.73, "film's_density_g/cm³": 5.67}, "charge": "0", "hydrogen_is": "H on metal", "about_this_form": ["This form is a minimum in r²SCAN, but not in HSE06. Relaxing it in HSE06 in our DFT code led to another structure, with a move of 0.8 Å and a formation energy about 0.1 eV lower. All values here, HSE06's included, are at r²SCAN's structure."], "electrons": "one fewer than O²⁻, OH⁻, H⁻ and H₂ need, as with a neutral H atom or a hole on O", "energy_over_the_mean_of_the_two_neighbouring_charges'_forms_(at_−1,_the_one_that_was_searched_as_H⁻_on_metal)_in_HSE06_in_dft,_which_is_positive_if_this_form_is_never_the_stable_one_eV": 2.5, "spin's_spread": {"r²SCAN": 0.032, "LAK": 0.032, "HSE06": 0.026}, "atom_with_the_most_spin_in_its_sphere": {"r²SCAN": "O 121", "LAK": "O 121", "HSE06": "O 121"}, "nuclei,_which_are_any_H_and_the_atoms_with_the_most_spin_or_contact_density": [{"nucleus": "¹H of atom 162", "neighbours_(and_how_many_O_each_metal_has)": "Zn at 1.73 Å (3 O), Zn at 1.96 Å (4 O); nearest O at 2.28 and 2.52 Å", "spin_in_s,_p_and_d": {"r²SCAN": "0.195 0.000 0.000", "LAK": "0.194 0.000 0.000", "HSE06": "0.213 0.000 0.000"}, "isotropic_coupling_MHz": {"HSE06": 811}, "principal_values_MHz": {"HSE06": [809, 810, 814]}}, {"nucleus": "¹⁷O of atom 121", "neighbours_(and_how_many_O_each_metal_has)": "Zn at 1.88 Å (3 O), Zn at 1.95 Å (4 O), In at 2.17 Å (6 O); H at 2.28 Å", "from_the_defect_Å": 2.28, "in_the_perfect_film": "Zn at 1.89 Å (4 O), Zn at 1.91 Å (4 O), In at 2.13 Å (6 O)", "moved_from_there_Å": 0.13, "spin_in_s,_p_and_d": {"r²SCAN": "0.005 0.261 0.000", "LAK": "0.006 0.278 0.000", "HSE06": "0.006 0.294 0.000"}, "isotropic_coupling_MHz": {"HSE06": -23}, "principal_values_MHz": {"HSE06": [32, 33, -135]}}, {"nucleus": "⁶⁷Zn of atom 49", "neighbours": "O at 1.88, 1.91 and 1.94 Å; H at 1.73 Å; nearest metal Ga at 2.85 Å", "from_the_defect_Å": 1.73, "in_the_perfect_film": "O at 1.89, 1.94, 1.98 and 2.02 Å; nearest metal Ga at 2.89 Å", "moved_from_there_Å": 0.33, "spin_in_s,_p_and_d": {"r²SCAN": "-0.010 0.014 0.053", "LAK": "-0.011 0.012 0.055", "HSE06": "-0.011 0.016 0.047"}, "isotropic_coupling_MHz": {"HSE06": -54.3}, "principal_values_MHz": {"HSE06": [-37.7, -57.7, -67.6]}}, {"nucleus": "¹⁷O of atom 98", "neighbours_(and_how_many_O_each_metal_has)": "Zn at 1.98 Å (4 O), Zn at 2.00 Å (4 O), In at 2.17 Å (6 O), In at 2.22 Å (6 O)", "from_the_defect_Å": 4.87, "in_the_perfect_film": "Zn at 1.98 Å (4 O), Zn at 1.99 Å (4 O), In at 2.18 Å (6 O), In at 2.18 Å (6 O)", "moved_from_there_Å": 0.06, "spin_in_s,_p_and_d": {"r²SCAN": "0.001 0.054 0.000", "LAK": "0.002 0.057 0.000", "HSE06": "0.001 0.045 0.000"}, "isotropic_coupling_MHz": {"HSE06": -8.1}, "principal_values_MHz": {"HSE06": [0.8, 1.0, -25.9]}}, {"nucleus": "⁶⁷Zn of atom 53", "neighbours": "O at 1.93, 1.95, 1.95 and 2.12 Å; H at 1.96 Å; nearest metal Zn at 2.98 Å", "from_the_defect_Å": 1.96, "in_the_perfect_film": "O at 1.91, 1.94, 1.95 and 2.13 Å; nearest metal In at 2.98 Å", "moved_from_there_Å": 0.11, "spin_in_s,_p_and_d": {"r²SCAN": "-0.008 -0.005 0.039", "LAK": "-0.009 -0.007 0.041", "HSE06": "-0.010 -0.005 0.031"}, "isotropic_coupling_MHz": {"HSE06": -40.9}, "principal_values_MHz": {"HSE06": [-33.1, -42.9, -46.6]}}, {"nucleus": "⁶⁹Ga of atom 30", "neighbours": "O at 1.78, 1.83, 1.86 and 1.90 Å; nearest metal Ga at 2.78 Å", "from_the_defect_Å": 2.56, "in_the_perfect_film": "O at 1.80, 1.82, 1.86 and 1.89 Å; nearest metal Ga at 2.72 Å", "moved_from_there_Å": 0.16, "spin_in_s,_p_and_d": {"r²SCAN": "-0.002 -0.004 0.000", "LAK": "-0.003 -0.004 0.000", "HSE06": "-0.003 -0.004 0.000"}, "isotropic_coupling_MHz": {"HSE06": -43.8}, "principal_values_MHz": {"HSE06": [-42.9, -43.3, -45.4]}}, {"nucleus": "¹¹⁵In of atom 2", "neighbours": "O at 2.13, 2.17, 2.17, 2.18, 2.21 and 2.31 Å; nearest metal Zn at 3.01 Å", "from_the_defect_Å": 3.83, "in_the_perfect_film": "O at 2.13, 2.16, 2.18, 2.19, 2.25 and 2.29 Å; nearest metal Zn at 3.03 Å", "moved_from_there_Å": 0.11, "spin_in_s,_p_and_d": {"r²SCAN": "-0.003 -0.002 0.001", "LAK": "-0.004 -0.003 0.001", "HSE06": "-0.003 -0.002 0.001"}, "isotropic_coupling_MHz": {"HSE06": -90.9}, "principal_values_MHz": {"HSE06": [-89.2, -90.7, -92.9]}}], "ESR_pattern's_standard_deviation_mT": {"whole": {"r²SCAN": 16.5, "LAK": 16.7, "HSE06": 17.5}, "without_the_nucleus_that_adds_most": {"r²SCAN": 9.5, "LAK": 10.2, "HSE06": 9.8}}, "run_times": ["r²SCAN single point with spin, and hyperfine couplings, in VASP (163 atoms): 2,569 s on 16 vCPUs (AMD EPYC).", "LAK single point with spin, and hyperfine couplings, in VASP (163 atoms): 2,202 s on 16 vCPUs (AMD EPYC).", "HSE06 single point with spin, and hyperfine couplings, in VASP (163 atoms): 4,793 s on 32 vCPUs (AMD EPYC)."]}